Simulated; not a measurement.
{"formula": "Hf2TiPd2Al5", "space_group": "P4/mbm", "property": "relaxed structure and formation energy", "method": {"name": "r²SCAN", "program": "dft", "known_error": "On alloys and other crystals with few anions or none in our tests, it missed measured formation enthalpies by 0.05 eV per atom and volumes by 1.5% on average. Its competing phases and elements may have used any of our builds. Put on one zero, their energies agreed within 0.13 meV per atom in nine of ten, but about one magnetic run in fifty ended in another state."}, "notes": ["A learned potential took the relaxation's first steps, and DFT finished it. No distortion of lower symmetry was looked for, except any that an order of spins or orbitals brings, so the crystal may be unstable against one.", "The values with spin–orbit coupling rest on a further run, with no atom moved. All the others leave it out.", "The hull is built from a list of measured and predicted phases of these elements, in the same method. Most of those were relaxed by a learned potential and then loosely by DFT, which in a few left the potential's cell as it was.", "In our tests the cohesive energies of 22 transition metals missed by 0.4 eV per atom on average, and a compound carries its elements' errors in proportion.", "The states at the Fermi level are averaged over about 0.1 eV.", "A label such as Al1 counts that element's sites, in the structure's order.", "Our list of phases has no other structure of this formula, so none was compared."], "values": {"formation_energy_eV_per_atom": -0.6, "energy_above_hull_meV_per_atom": 90, "cohesive_energy_eV_per_atom": 4.96, "band_gap_eV": 0.0, "states_at_fermi_level_per_eV_per_atom": 0.44, "unenhanced_sommerfeld_coefficient_mJ_per_K2_per_mol_of_atoms": 1.04, "density_g_per_cm3": 7.44, "volume_Å3_per_atom": 16.8, "magnetic_order": "none", "formation_energy_with_spin_orbit_eV_per_atom": -0.599, "band_gap_with_spin_orbit_eV": 0.0, "states_at_fermi_level_with_spin_orbit_per_eV_per_atom": 0.45, "dimensions_of_bonding": 3, "is_polar": false, "nearest_neighbours_Å": {"Pd–Al": 2.54, "Hf–Pd": 2.59, "Ti–Al": 2.81}, "neighbours": {"Hf": "3 Pd (1 at 2.59 and 2 at 2.77 Å), 10 Al (2 at 3.09 and 8 at 3.14 Å) and 2 Ti at 3.33 Å", "Ti": "8 Al at 2.81 Å and 4 Hf at 3.33 Å", "Pd": "6 Al (2 at 2.54 and 4 at 2.65 Å), 3 Hf (1 at 2.59 and 2 at 2.77 Å) and 1 Pd at 3.02 Å", "Al1": "4 Pd at 2.54 Å, 4 Al at 2.72 Å and 4 Hf at 3.09 Å", "Al2": "2 Pd at 2.65 Å, 4 Al (1 at 2.72, 2 at 2.74 and 1 at 3.04 Å), 2 Ti at 2.81 Å and 4 Hf at 3.14 Å"}, "shortest_distances_of_other_pairs_Å": {"Ti–Pd": 3.63}, "lowest_mixture_of_other_formulas": [{"formula": "Hf2PdAl3", "space_group": "P6_3/mmc", "share_of_atoms": 0.354, "formation_energy_eV_per_atom": -0.683, "structure_is_from": "the Materials Project"}, {"formula": "Ti2PdAl3", "space_group": "P6_3/mmc", "share_of_atoms": 0.3, "formation_energy_eV_per_atom": -0.625, "structure_is_by_analogy": true}, {"formula": "Hf6Pd7Al16", "space_group": "Fm-3m", "share_of_atoms": 0.264, "formation_energy_eV_per_atom": -0.75, "structure_is_from": "the Materials Project"}, {"formula": "HfPdAl", "space_group": "P-62c", "share_of_atoms": 0.082, "formation_energy_eV_per_atom": -0.77, "structure_is_by_analogy": true}], "energy_above_that_mixture_meV_per_atom": 90}, "structure": {"cell": {"a": 9.081, "c": 4.076}, "sites": [["Hf", "4g", 0.1808, 0.6808, 0], ["Ti", "2a", 0, 0, 0], ["Pd", "4g", 0.3823, 0.8823, 0], ["Al", "2c", 0, 0.5, 0.5], ["Al", "8j", 0.0573, 0.2057, 0.5]], "relaxed_in": "r²SCAN", "before_relaxation": {"source": "a calculated one from the Alexandria database", "space_group": "P4/mbm", "cell": {"a": 9.139, "c": 4.087}, "sites": [["Hf", "4g", 0.1804, 0.6804, 0], ["Ti", "2a", 0, 0, 0], ["Pd", "4g", 0.3818, 0.8818, 0], ["Al", "2c", 0, 0.5, 0.5], ["Al", "8j", 0.0567, 0.205, 0.5]]}}, "notes_on_the_results": {"notes": ["The formation energy is relative to hcp Hf, ω-Ti (lower in r²SCAN than its usual form), fcc Pd (ferromagnetic in r²SCAN, unlike the real metal; the moments lower that metal by about 10 meV per Pd atom) and fcc Al.", "No lower state came from starting with parallel or opposed spins."]}, "run_times": {"relaxation_and_ground_state": ["The learned potential PET-MAD, first guess at the structure, which DFT may not use (20 atoms): 13 s on 4 vCPUs (AMD EPYC).", "r²SCAN single point, 7 runs (20 atoms): from 22 s (96 k-points, light settings) to 78 s (90 k-points, spin-polarised, light settings) on 4 vCPUs (Intel Xeon), summing to 5.4 min.", "r²SCAN single point, 5 runs: from 9 s (20 atoms, 90 k-points, spin-polarised, light settings) to 36 s (40 atoms, 48 k-points, spin-polarised, light settings) on 16 vCPUs (Intel Xeon), summing to 2.1 min.", "r²SCAN relaxation (20 atoms, 108 k-points, 5 steps): 21 s on 16 vCPUs (Intel Xeon).", "r²SCAN single point with band energies (20 atoms, 126 k-points, bands at 96 k-points): 36 s on 16 vCPUs (Intel Xeon).", "r²SCAN single point with density of states (20 atoms, 64 k-points, 512-point k-mesh for the density of states): 9 s on 16 vCPUs (AMD EPYC).", "r²SCAN+SOC single point with density of states (20 atoms, 64 k-points, 512-point k-mesh for the density of states): 75 s on 16 vCPUs (Intel Xeon).", "Together these used 93 vCPU-minutes."]}}